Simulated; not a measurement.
{"formula": "Mg3ZnO4", "space_group": "Pm-3m", "property": "infrared spectrum", "method": {"name": "r²SCAN, from the harmonic vibrations at Γ and the Born charges", "program": "dft", "known_error": "In our tests of r²SCAN on 200 measured infrared and Raman lines of 41 crystals, half of the frequencies were within 1.6% and nine in ten within 7%, soft ones worst, but no intensity was compared with a measurement."}, "notes": ["Only a few kinds of bond are examined in naming a mode's motion, so it may also stretch others.", "The lines are at their harmonic, transverse frequencies. Stability away from Γ wasn't calculated. Intensities are areas, averaged over directions and for a mole of the formula as it's written. A relative one has the largest as 100, and is null where symmetry forbids the line. Only the main shares of the kinetic energy are given.", "The remaining notes are on the crystal's structure and ground state.", "The gap in r²SCAN is typically 20 to 30% too narrow, by our tests."], "structure": {"cell": {"a": 4.223}, "sites": [["Mg", "3c", 0, 0.5, 0.5], ["Zn", "1a", 0, 0, 0], ["O", "1b", 0.5, 0.5, 0.5], ["O", "3d", 0.5, 0, 0]], "relaxed_in": "r²SCAN", "starting_structure": "a calculated one from the Materials Project"}, "values": {"infrared_active_lines": 5, "strongest_line_cm-1": 358, "its_intensity_km_per_mol": 3544, "total_intensity_km_per_mol": 4911, "highest_polar_longitudinal_frequency_cm-1": 675, "lines": [{"frequency_cm-1": 189, "symmetry": "T1u", "relative_intensity": 5, "raman_active": false, "kinetic_energy": "Zn 62%, Mg 23%"}, {"frequency_cm-1": 276, "symmetry": "T2u", "relative_intensity": null, "raman_active": false, "kinetic_energy": "Mg 82%, O 18%"}, {"frequency_cm-1": 358, "symmetry": "T1u", "relative_intensity": 100, "raman_active": false, "kinetic_energy": "O 55%, Mg 42%"}, {"frequency_cm-1": 400, "symmetry": "T1u", "relative_intensity": 30, "raman_active": false, "kinetic_energy": "Mg 87%", "motion": "stretches Mg–O"}, {"frequency_cm-1": 429, "symmetry": "T1u", "relative_intensity": 3, "raman_active": false, "kinetic_energy": "O 87%", "motion": "stretches Mg–O"}, {"frequency_cm-1": 430, "symmetry": "T2u", "relative_intensity": null, "raman_active": false, "kinetic_energy": "O 82%, Mg 18%", "motion": "stretches Mg–O"}, {"frequency_cm-1": 534, "symmetry": "T1u", "relative_intensity": 0, "raman_active": false, "kinetic_energy": "O 100%"}]}, "ground_state": {"method": "r²SCAN", "program": "dft", "energy_above_hull_meV_per_atom": 22, "magnetic_order": "none"}, "notes_on_the_results": {"notes": ["By symmetry, the optical modes are 5T1u, seen in infrared spectra alone; and 2T2u, seen in neither.", "The Born charges, as means over directions and each element's atoms, are 2.00 for Mg, 2.35 for Zn and −2.09 for O. A flat surface's strongest phonon polariton, at which the permittivity is −1, lies at 620 cm⁻¹."]}, "run_times": {"this_property": ["r²SCAN DFPT Γ-point phonons, permittivity and Born charges with their ground state (8 atoms, 128 k-points, further k-points of its own for the field's response): 25 s on 4 vCPUs (Intel Xeon 6975P-C)."]}}